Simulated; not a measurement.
{"material": "amorphous Sc₀.₆Y₀.₄O₁.₅ on monolayer MoS₂", "family": "amorphous insulators on monolayer channels", "design": {"channel": "MoS2", "host": "Sc", "guest": "Y", "share": 0.4, "nitrogen": 0}, "what": "one cell of amorphous Sc₀.₆Y₀.₄O₁.₅", "formula": "Sc24Y16O60", "method": "Quenched from the melt with the learned potential PET-MAD, which also gave the vibrations, and relaxed with its cell in r²SCAN (our DFT code). The gap with vibrations is from one snapshot, so its difference from the gap at rest is noisy. A gap is at Γ. It passes over one filled level for every 20 anions, and up to as many empty ones that are spread over fewer than ten atoms. The optical permittivity is from r²SCAN in VASP.", "check_against_measurements": {"summary": "This method failed its check, against 20 barriers for holes by photoemission on MoS₂ and WS₂ of one or more layers. A change of insulator was 1.31 eV off (root mean square), where 0.5 was allowed and predicting no change gives 1.28. The values were 1.0 eV off, and the worst, one each of TiO₂ and ZnO, 2.5 eV. Three changes of channel on silica were 0.95 eV off, against 0.57. Six conduction edges by internal photoemission were from 0.4 eV too low to 1.4 eV too high. These figures are from before hydrogen was tethered to the anions in the melt. The channel's gap, which the barrier for electrons subtracts, is unchecked, as are the density, the permittivity and the bonds.", "properties": {}}, "caveats": ["By our own rule, a cell is partly crystallised if its cations' strongest Bragg peak is over half a perfect crystal's. Glassy ones have 0.15 to 0.4 of it, and some lie between.", "The hybrid's gaps of these glasses can miss those of real films by about 2 eV either way. Silica's is 9.9 eV against a measured 8.9 (Afanas'ev and Stesmans, 2000)."], "quench_ps": 13.8, "partly_crystallised": false, "density_g_cm3": 4.276, "optical_permittivity_zz": 4.007, "gap_ev": {"r2scan": 4.172, "hse06": 5.258, "dielectric_dependent_pbe0": 6.002, "dielectric_dependent_pbe0_with_vibrations": 5.793}, "cations": {"Sc": {"anions_around": 5.833, "median_bond_angstrom": 2.099}, "Y": {"anions_around": 6.375, "median_bond_angstrom": 2.294}}, "largest_force_left_ev_angstrom": 0.025, "structure_from_learned_potential": {"lattice_angstrom": [[11.063, 0.0, 0.0], [0.0, 11.063, 0.0], [0.0, 0.0, 11.063]], "sites_fractional": [["Sc", 0.5331, 0.4845, 0.712], ["Sc", 0.2999, 0.864, 0.309], ["Sc", 0.6527, 0.0493, 0.0362], ["Y", 0.846, 0.4501, 0.7874], ["Y", 0.0306, 0.706, 0.6229], ["O", 0.6811, 0.092, 0.6136], ["O", 0.1277, 0.5509, 0.4848], ["Sc", 0.2141, 0.1821, 0.4476], ["O", 0.1291, 0.7956, 0.4782], ["O", 0.1758, 0.6632, 0.0018], ["O", 0.1552, 0.2717, 0.618], ["O", 0.0296, 0.9382, 0.0162], ["O", 0.9009, 0.8505, 0.5438], ["Sc", 0.0611, 0.6288, 0.3248], ["O", 0.937, 0.4614, 0.9635], ["O", 0.7369, 0.3226, 0.8911], ["O", 0.8281, 0.0988, 0.9765], ["O", 0.4518, 0.6147, 0.8162], ["Y", 0.7992, 0.2195, 0.503], ["O", 0.6467, 0.4731, 0.3433], ["Y", 0.7568, 0.5368, 0.5049], ["O", 0.8046, 0.7345, 0.9523], ["Sc", 0.3946, 0.9086, 0.0508], ["O", 0.4826, 0.337, 0.1966], ["Sc", 0.1153, 0.4915, 0.9979], ["O", 0.7358, 0.9605, 0.1809], ["Y", 0.8178, 0.605, 0.1033], ["Sc", 0.0357, 0.1479, 0.6919], ["O", 0.449, 0.7924, 0.1998], ["O", 0.4697, 0.9963, 0.3605], ["O", 0.4635, 0.3563, 0.829], ["O", 0.8618, 0.0012, 0.7591], ["O", 0.6575, 0.3776, 0.5873], ["Y", 0.5587, 0.3557, 0.9957], ["O", 0.8907, 0.3885, 0.439], ["Y", 0.5024, 0.3821, 0.4561], ["Sc", 0.2806, 0.6618, 0.8388], ["Y", 0.196, 0.1612, 0.0499], ["O", 0.6937, 0.7186, 0.2455], ["O", 0.4998, 0.0381, 0.1381], ["Sc", 0.7584, 0.155, 0.7999], ["O", 0.0108, 0.2239, 0.1203], ["O", 0.1432, 0.9905, 0.6615], ["O", 0.9633, 0.9278, 0.3078], ["O", 0.9357, 0.5289, 0.635], ["Sc", 0.8525, 0.2899, 0.0292], ["Sc", 0.5396, 0.7879, 0.5532], ["Sc", 0.5898, 0.8942, 0.2634], ["O", 0.5655, 0.8859, 0.9642], ["O", 0.2408, 0.3554, 0.0326], ["Sc", 0.0438, 0.4042, 0.5385], ["O", 0.3815, 0.7813, 0.4604], ["O", 0.3817, 0.5131, 0.3456], ["Sc", 0.8346, 0.7996, 0.3422], ["O", 0.4329, 0.9615, 0.6169], ["O", 0.6285, 0.8354, 0.7132], ["O", 0.2182, 0.0017, 0.4231], ["O", 0.3784, 0.4383, 0.6126], ["O", 0.6937, 0.5645, 0.7603], ["Y", 0.9097, 0.0503, 0.1688], ["Sc", 0.5206, 0.0831, 0.5066], ["Y", 0.6188, 0.7046, 0.883], ["O", 0.2416, 0.7204, 0.6706], ["O", 0.9575, 0.7144, 0.1881], ["O", 0.2759, 0.1919, 0.2407], ["O", 0.6775, 0.2297, 0.0997], ["Sc", 0.7625, 0.9265, 0.6246], ["Y", 0.2661, 0.3924, 0.2336], ["Sc", 0.1118, 0.7912, 0.1136], ["Y", 0.4818, 0.9785, 0.8077], ["O", 0.3909, 0.2107, 0.4684], ["O", 0.1844, 0.4951, 0.8236], ["O", 0.887, 0.2627, 0.6988], ["O", 0.0271, 0.8007, 0.8035], ["O", 0.8955, 0.6491, 0.4124], ["O", 0.3336, 0.0579, 0.9376], ["O", 0.0856, 0.4849, 0.2019], ["O", 0.5991, 0.116, 0.8711], ["O", 0.126, 0.323, 0.3781], ["Sc", 0.9725, 0.336, 0.272], ["Sc", 0.6939, 0.3132, 0.2559], ["Sc", 0.0352, 0.9554, 0.467], ["Y", 0.5342, 0.6, 0.231], ["O", 0.5521, 0.6097, 0.5449], ["O", 0.9798, 0.1228, 0.5142], ["O", 0.2393, 0.9312, 0.144], ["O", 0.6099, 0.2106, 0.3883], ["O", 0.8432, 0.2002, 0.2987], ["O", 0.8299, 0.4095, 0.1714], ["Sc", 0.9001, 0.8778, 0.8974], ["Sc", 0.2649, 0.8835, 0.5734], ["O", 0.3297, 0.8371, 0.8823], ["Sc", 0.4517, 0.1601, 0.2613], ["Y", 0.1669, 0.9504, 0.8532], ["Y", 0.3139, 0.601, 0.5154], ["Y", 0.2752, 0.3342, 0.7754], ["O", 0.6124, 0.5501, 0.0512], ["O", 0.669, 0.8665, 0.4501], ["O", 0.1277, 0.163, 0.8531], ["O", 0.1983, 0.7228, 0.2597]]}, "structure_after_r2scan": {"lattice_angstrom": [[10.962, 0.043, 0.16], [0.043, 10.956, -0.097], [0.16, -0.097, 11.196]], "sites_fractional": [["Sc", 0.5317, 0.4815, 0.7137], ["Sc", 0.2997, 0.8595, 0.3067], ["Sc", 0.6535, 0.046, 0.0354], ["Y", 0.8526, 0.4548, 0.7925], ["Y", 0.0298, 0.711, 0.6208], ["O", 0.6777, 0.0938, 0.616], ["O", 0.1278, 0.5525, 0.4848], ["Sc", 0.206, 0.1822, 0.451], ["O", 0.1327, 0.7943, 0.4733], ["O", 0.1734, 0.6663, 0.0018], ["O", 0.155, 0.2758, 0.6189], ["O", 0.032, 0.9397, 0.0151], ["O", 0.9027, 0.8545, 0.5408], ["Sc", 0.0627, 0.63, 0.3273], ["O", 0.9381, 0.4634, 0.9687], ["O", 0.7414, 0.3247, 0.8933], ["O", 0.8301, 0.0882, 0.971], ["O", 0.4505, 0.6144, 0.8206], ["Y", 0.7975, 0.2216, 0.5031], ["O", 0.6461, 0.4724, 0.3465], ["Y", 0.7551, 0.537, 0.5099], ["O", 0.8049, 0.7372, 0.9525], ["Sc", 0.3937, 0.9072, 0.0496], ["O", 0.4865, 0.3333, 0.199], ["Sc", 0.1179, 0.492, 0.0039], ["O", 0.7354, 0.957, 0.1776], ["Y", 0.8169, 0.6056, 0.1014], ["Sc", 0.0354, 0.1489, 0.6915], ["O", 0.4493, 0.7886, 0.1935], ["O", 0.4703, 0.9932, 0.3593], ["O", 0.4644, 0.3525, 0.8276], ["O", 0.8638, 0.0064, 0.7531], ["O", 0.6554, 0.374, 0.5848], ["Y", 0.5579, 0.3452, 0.9927], ["O", 0.8898, 0.3902, 0.4409], ["Y", 0.5011, 0.38, 0.4588], ["Sc", 0.277, 0.6631, 0.838], ["Y", 0.1985, 0.1599, 0.0515], ["O", 0.6914, 0.7158, 0.2474], ["O", 0.498, 0.0369, 0.1376], ["Sc", 0.7571, 0.1582, 0.7989], ["O", 0.0097, 0.2238, 0.1187], ["O", 0.1432, 0.9928, 0.6588], ["O", 0.9643, 0.929, 0.3045], ["O", 0.9346, 0.5331, 0.6357], ["Sc", 0.8564, 0.2911, 0.0295], ["Sc", 0.5391, 0.7887, 0.5546], ["Sc", 0.5894, 0.8882, 0.2603], ["O", 0.5673, 0.8881, 0.9597], ["O", 0.2461, 0.3558, 0.0357], ["Sc", 0.0423, 0.4051, 0.5387], ["O", 0.3858, 0.7789, 0.4558], ["O", 0.3808, 0.51, 0.349], ["Sc", 0.8338, 0.7985, 0.3413], ["O", 0.4335, 0.96, 0.6178], ["O", 0.6295, 0.8335, 0.7133], ["O", 0.2203, 0.0005, 0.4211], ["O", 0.3766, 0.4371, 0.617], ["O", 0.6949, 0.5616, 0.7573], ["Y", 0.9075, 0.0504, 0.1688], ["Sc", 0.5205, 0.081, 0.5033], ["Y", 0.6197, 0.7021, 0.8831], ["O", 0.2415, 0.7257, 0.6705], ["O", 0.9547, 0.7137, 0.1917], ["O", 0.2732, 0.1908, 0.2387], ["O", 0.6856, 0.2263, 0.0991], ["Sc", 0.7616, 0.928, 0.6254], ["Y", 0.2667, 0.3915, 0.2357], ["Sc", 0.1083, 0.795, 0.116], ["Y", 0.4845, 0.9807, 0.8075], ["O", 0.387, 0.2076, 0.4654], ["O", 0.1822, 0.4947, 0.8281], ["O", 0.8858, 0.2672, 0.6967], ["O", 0.0242, 0.8083, 0.8], ["O", 0.8938, 0.6505, 0.4154], ["O", 0.3358, 0.0598, 0.937], ["O", 0.086, 0.4842, 0.2035], ["O", 0.597, 0.1228, 0.8782], ["O", 0.1241, 0.3246, 0.3781], ["Sc", 0.971, 0.3375, 0.2733], ["Sc", 0.6918, 0.3114, 0.2556], ["Sc", 0.036, 0.9559, 0.4613], ["Y", 0.5331, 0.5927, 0.2313], ["O", 0.5486, 0.608, 0.5504], ["O", 0.9914, 0.1297, 0.5099], ["O", 0.2389, 0.9337, 0.147], ["O", 0.6109, 0.2073, 0.3897], ["O", 0.8436, 0.1992, 0.3016], ["O", 0.8304, 0.4091, 0.1737], ["Sc", 0.8965, 0.8879, 0.8991], ["Sc", 0.2662, 0.8864, 0.5687], ["O", 0.3298, 0.8385, 0.883], ["Sc", 0.4477, 0.1564, 0.2647], ["Y", 0.1666, 0.9517, 0.8491], ["Y", 0.315, 0.6007, 0.5187], ["Y", 0.2743, 0.3319, 0.7756], ["O", 0.6142, 0.5444, 0.0503], ["O", 0.6689, 0.8678, 0.4513], ["O", 0.1283, 0.1653, 0.8502], ["O", 0.1983, 0.721, 0.2533]]}, "run_times": ["r²SCAN and HSE06 on the channel in our DFT code, 2 runs (3 to 12 atoms): 8 to 30 s each on 16 vCPUs (AMD EPYC, Intel Xeon).", "melt, quench and vibrations of the glass with PET-MAD, 6 runs (100 atoms): 2,386 to 2,491 s each on 4 vCPUs (AMD EPYC).", "r²SCAN relaxation of the glass in our DFT code, 6 runs (100 atoms): 140 to 402 s each on 16 vCPUs (AMD EPYC, Intel Xeon).", "levels of the glass in our DFT code, once with HSE06 and twice with dielectric-dependent PBE0, 6 runs (100 atoms): 221 to 456 s each on 16 vCPUs (AMD EPYC, Intel Xeon).", "melt and quench of the film with PET-MAD, 16 runs (127 atoms): 1,159 to 7,554 s each on 4 vCPUs (AMD EPYC, Intel Xeon).", "relaxation of the sheet on the film with PET-MAD and D3, 16 runs (163 atoms): 347 to 991 s each on 4 vCPUs (AMD EPYC, Intel Xeon).", "r²SCAN+rVV10 relaxation of the stack in our DFT code, 16 runs (163 atoms): 68 to 150 s each on 16 vCPUs (AMD EPYC, Intel Xeon)."]}